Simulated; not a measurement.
{"formula": "CdZnS2", "space_group": "Pmc2_1", "property": "second-order optical susceptibility", "method": {"name": "r²SCAN perturbation theory to third order, for the electrons at low frequency with the ions held", "program": "The DFT code, with our own scripts for the figures over directions", "known_error": "In our tests on 17 crystals with gaps over 1.5 eV in r²SCAN, a main entry was typically 15% from the one measured with infrared light and at worst 3 times it, in NaNO₂, and small entries were far rougher."}, "notes": ["The response has local fields but no excitons, and keeps r²SCAN's own gap, which is about 2.0 eV on its k-mesh, though a mesh can miss the band edges.", "d is half of χ⁽²⁾, in Voigt's notation with x, y and z along a, b and c. Symmetry, and Kleinman's at low frequency, gives the entries that aren't listed, and all change sign in the inverted crystal.", "A powder's d is Kurtz and Perry's root mean square over orientations, which ignores phase matching. The largest d is a size, without its sign.", "The remaining notes are on the crystal's structure and ground state.", "The gap in r²SCAN is typically 20 to 30% too narrow, by our tests."], "values": {"powder_d_pm_per_V": 6.85, "largest_d_with_pump_and_harmonic_polarised_alike_pm_per_V": 13.9, "light_polarised_for_that_d": "along c", "d_pm_per_V": {"d33": 13.9, "d32": -6.54, "d31": -4.81}, "refractive_indices_for_light_polarised": {"along a": 2.31, "along b": 2.331, "along c": 2.346}, "miller_ratio_pm_per_V": 0.079}, "structure": {"cell": {"a": 3.951, "b": 6.937, "c": 6.516}, "sites": [["Cd", "2a", 0, 0.1718, 0], ["Zn", "2b", 0.5, 0.338, 0.4961], ["S", "2a", 0, 0.1803, 0.3903], ["S", "2b", 0.5, 0.3533, 0.8548]], "relaxed_in": "r²SCAN", "starting_structure": "a calculated one from the Alexandria database"}, "ground_state": {"method": "r²SCAN", "program": "dft", "energy_above_hull_meV_per_atom": 13, "magnetic_order": "none"}, "notes_on_the_results": {"notes": ["Miller's ratio is the powder's d over the cube of the mean linear susceptibility. The run bounds its own numerical error at 0.01 pm/V in an entry of d."]}, "run_times": {"this_property": ["r²SCAN DFPT Raman tensors and χ⁽²⁾ with their ground state (8 atoms, 96 k-points, 539-point k-mesh for the density and further k-points of its own for the field's response): 2.9 min on 16 vCPUs (AMD EPYC)."]}}